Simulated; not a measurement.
{"formula": "MnNiAs", "space_group": "Pnma", "property": "Bader charges", "method": {"name": "r²SCAN, with Bader's analysis of the density", "program": "our DFT code", "known_error": "In our tests on over 100 crystals, our DFT code's and VASP's mean charges of an element differed by 0.01 e in the median, and by about 0.3 e at most, in perchlorates, where our DFT code's match a calculation with all the electrons."}, "notes": ["A Bader charge is not an oxidation state: in a salt it's usually smaller, and in an alloy it also counts how the atoms share the space.", "Our own script averages the atoms' charges, and gives any maximum of the density on a bond between two like atoms of a non-metal or metalloid to those atoms.", "Electrons between the atoms, as in an electride, count as an atom's unless the density has a maximum there.", "The remaining notes are on the crystal's structure and ground state.", "A real form can lie above another if it is made at high pressure or temperature. DFT can also misrank two forms, as r²SCAN puts rutile above anatase, and hcp Co above bcc.", "r²SCAN can give a metal moments that are too large, or that the real one lacks, and can choose the wrong order.", "r²SCAN's large moments on Mn made several metals' volumes over 5% too large in our tests."], "structure": {"cell": {"a": 6.268, "b": 3.813, "c": 6.957}, "sites": [["Mn", "4c", 0.0217, 0.25, 0.1817], ["Ni", "4c", 0.1378, 0.25, 0.5563], ["As", "4c", 0.261, 0.25, 0.8763]], "relaxed_in": "r²SCAN", "starting_structure": "a calculated one from the Materials Project"}, "values": {"mean_charges_e": {"Mn": 0.92, "Ni": -0.09, "As": -0.83}, "mean_basin_volumes_Å3": {"Mn": 11.4, "Ni": 12.0, "As": 18.1}}, "ground_state": {"method": "r²SCAN", "program": "our DFT code", "energy_above_hull_meV_per_atom": 17, "magnetic_order": "ferromagnetic"}, "notes_on_the_results": {"notes": ["The remaining notes are on the crystal's structure and ground state.", "The crystal lies 17 meV per atom above another structure of this formula, one built by analogy with a form of MnNiSb, in space group F-43m."]}, "run_times": {"this_property": ["Our DFT code, r²SCAN single point with Bader charges (12 atoms, 512 k-points, spin-polarised): 50 s on 16 vCPUs (AMD EPYC)."]}}